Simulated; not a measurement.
{"formula": "LiY3Si2O8F2", "space_group": "C2/c", "property": "orbital make-up of the electronic states", "method": {"name": "r²SCAN, with Löwdin's projections of the states", "program": "our DFT code", "known_error": "In our tests on 61 crystals, our DFT code and VASP agreed within 0.05 eV on a centre and 1 point on a share nine times in ten, but another choice of orbitals often changes a share by 10 to 60% of itself, and typically moves a centre by 0.1 eV, or by 0.3 for an early metal's d and 0.7 for a metal's p."}, "notes": ["Our DFT code projects the states on free atoms' orbitals, made orthogonal by Löwdin's method, and our own script averages over energy, so counts and shares are approximate.", "A shell's centre is the mean energy of the middle 80% of its filled states, over all its element's atoms, and its marks are the means around their 10% and 90% points. Its count includes its share of the bonds, so a formally empty shell has one too.", "What a shell has below the lowest energy that is counted, as in the 2s bands of N, O and F, is left out, so its count can be short.", "Energies are from the valence-band top, and states are counted down to −12 eV. A shell may have gaps between its marks, so its centre is a mean and needn't be a level. Weight in a distant band can pull a mark far out, and the centre too.", "The shares of the highest filled and the lowest empty state are means over any states that are degenerate with them. Those within 0.3 eV can differ, since a flatter band nearby can outweigh that state.", "The rest of the states lies in shells that aren't named, such as most elements' outer s, or in no orbital, as between the atoms. At the lowest empty state it is so large that the named shells are a poor description. Most metals' empty p shells aren't projected on, so their neighbours' counts and shares take in part of that weight.", "The d shell of Y is wide enough to take in part of the neighbours' states, so its weight in the filled states can be too high.", "The remaining notes are on the crystal's structure and ground state.", "The gap in r²SCAN is typically 20 to 30% too narrow, by our tests."], "structure": {"cell": {"a": 17.666, "b": 4.882, "c": 11.624, "beta": 131.18}, "sites": [["Li", "4c", 0.25, 0.25, 0], ["Y", "4e", 0, 0.7147, 0.25], ["Y", "8f", 0.1237, 0.2978, 0.5917], ["Si", "8f", 0.1405, 0.2736, 0.2948], ["O", "8f", 0.036, 0.4142, 0.1401], ["O", "8f", 0.1324, 0.0579, 0.7876], ["O", "8f", 0.1495, 0.4219, 0.4298], ["O", "8f", 0.2243, 0.3954, 0.2908], ["F", "8f", 0.0748, 0.1086, 0.9792]], "relaxed_in": "r²SCAN", "starting_structure": "a measured one from the Crystallography Open Database"}, "values": {"filled_shells": {"Y 4d": {"electrons_per_atom": 1.1, "centre_eV": -2.92, "lower_mark_eV": -4.7, "upper_mark_eV": -0.9}, "Si 3p": {"electrons_per_atom": 0.9, "centre_eV": -3.66, "lower_mark_eV": -4.4, "upper_mark_eV": -2.2}, "O 2p": {"electrons_per_atom": 5.1, "centre_eV": -2.03, "lower_mark_eV": -4.5, "upper_mark_eV": -0.4}, "F 2p": {"electrons_per_atom": 5.6, "centre_eV": -3.29, "lower_mark_eV": -4.2, "upper_mark_eV": -1.9}}, "shares_within_0.3_eV_of_the_valence_band_top_percent": {"O 2p": 95, "Y 4d": 2, "F 2p": 1, "the rest": 2}, "shares_within_0.3_eV_of_the_conduction_band_bottom_percent": {"Y 4d": 70, "O 2p": 9, "Si 3p": 2, "F 2p": 2, "the rest": 17}, "shares_of_the_highest_filled_state_percent": {"O 2p": 95, "F 2p": 2, "Y 4d": 2, "the rest": 1}, "shares_of_the_lowest_empty_state_percent": {"Y 4d": 38, "O 2p": 7, "Si 3p": 1, "the rest": 54}}, "ground_state": {"method": "r²SCAN", "program": "our DFT code", "energy_above_hull_meV_per_atom": 0, "magnetic_order": "none"}, "run_times": {"this_property": ["Our DFT code, r²SCAN single point with density of states (32 atoms, 6×6×6 k-mesh, 12×12×12 k-mesh for the density of states): 3.4 min on 16 vCPUs (AMD EPYC)."]}}